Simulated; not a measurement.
{"title": "On YF₃(010), one Y atom takes 3 acac in exchange for the surface's halide", "sort": "ligand exchange", "process": "A model of a step in thermal atomic layer etching. Materials and reagents are varied systematically, so this pair needn't be a known or workable etch.", "surface": "YF₃(010). The reacting atom is one of the top Y atoms, chosen for its low coordination. It starts with 8 F as neighbours, of which no F is terminal.", "notation": "Each energy is that of its equation's right side less the left, so it's negative where energy is released. What isn't in square brackets is a gas. acac is acetylacetonate.", "series": [{"series": "On fluorides and fluorinated surfaces, a metal atom takes 3 acac in exchange for the surface's halide", "what_changes": "the surface", "here": "YF₃(010)"}, {"series": "On YF₃(010), one Y atom takes 3 of an anionic ligand in exchange for the surface's halide", "what_changes": "the ligand", "here": "acac"}, {"series": "On YF₃(010), one Y atom takes one acac after another", "what_changes": "their number", "here": 3}, {"series": "On fluorides and fluorinated surfaces, a metal atom takes as many acac as its valence", "what_changes": "the surface", "here": "YF₃(010)"}], "method": {"slab": "The slab was cut from the crystal, at r²SCAN+rVV10's lattice, as a stoichiometric and nonpolar one whose ending the learned potential PET-MAD chose. Both its sides were relaxed in r²SCAN+rVV10 before its lowest atoms were held. For this record DFT relaxed all but the 36 held atoms of the slab's 144 (Y₃₆F₁₀₈), in a periodic cell of 13.02 by 13.46 Å at 71° (1.66 nm²) that is 30 Å high.", "dft": "Plane-wave PAW DFT in our DFT code, with a cutoff of 570 eV (around which the plane waves fade out), the Γ point alone, Gaussian smearing of 0.02 eV and a dipole correction. Each gas is one molecule in a box, at the same cutoff. Structures were converged on r²SCAN+rVV10's own forces, to 0.03 eV/Å unless a doubt says otherwise, by our optimiser, in which a learned potential only chooses the next point. Each energy is then a single point with a search for lower electronic states, magnetic ones included. The values in HSE06-D3(BJ), rev-vdW-DF2, RPBE and ωB97M-V are such single points on r²SCAN+rVV10's structures, and not those methods' own minima or saddles. RPBE has no dispersion term, so can put a state that dispersion binds, as it does a large adsorbed molecule, far too high.", "search": "Each changed surface was searched with the potential PET-MAD-S 1.6, learned from r²SCAN without spin, with D3(BJ) added, in 480 to 576 relaxations from random starts, short hot dynamics, ligands placed anew and hops of anions. Only forms in which every ligand is whole and bonded to the reacting atom, and no other metal atom has moved by over 1.6 Å, were counted. Those counts include a deeper search, from new starts and with more moves of anions, for the surface with 2 acac on its Y atom and 2 F fewer, the surface with 3 acac on its Y atom and 3 F fewer and the surface without its Y atom and 3 F. The vacancy was also searched without the limit on moves, which gained 0.1 eV at most. Molecules' shapes and spins were searched with the learned potential OrbMol-v2. DFT relaxed the lowest one or few of each, and its own lowest is given. A lower form may exist.", "crystal": "The bulk crystal is YF₃ in the space group Pnma, relaxed in r²SCAN+rVV10, with a 4×3×5 mesh of k-points."}, "known_errors": ["This sort missed our check against the temperatures at which chlorosilanes and TiCl₄ begin to etch fluoride powders, which tests only an order. Over 17 cases, the energy of an atom's whole removal from one flat face in r²SCAN+rVV10 put 28 of 38 like pairs (74%) in the measured order, where the mark was 75% and chance gives 50%. Those cases rest on seven slabs, and no other ligand or sort of surface was tested.", "A search with twice the effort and another seed led DFT to a form of one of the changed surfaces over 0.1 eV lower in 11 of 46 repeated cases (by up to 1.33 eV). Those repeats were made without any deeper search. On halides, slabs with 1.5 to 2.1 times the atoms changed 12 cases' energies by 0.076 eV on average (2.1% of their mean size), and by at most 0.22. VASP, on the same structures and where it found the same total moments, changed 26 cases' energies by 0.035 eV on average (1.3% of their mean size), and by at most 0.18. A finer k-mesh changed 24 cases' energies by 0.007 eV on average (0.2% of their mean size), and by at most 0.08.", "With two or more ligands on the atom, one search alone can miss a far lower form. ", "Molecules and crystals passed our check of the changes between like cases, against measured or tabulated enthalpies, which include the vibrations that these energies lack. r²SCAN+rVV10's mean errors, with their shares of the enthalpies' mean size, were 0.17 eV (5%) for 19 sublimations of halides, 0.10 eV (9%) for 13 gaseous dimers and adducts, 0.31 eV (33%) for 9 gas reactions that each exchange two to four F for Cl (half of it from InF₃ alone) and 0.33 eV (35%) for 4 reactions that form gaseous acetylacetonates. In the first two groups its values mostly lie above the enthalpies. On r²SCAN+rVV10's structures the four shares were 4, 8, 50 and 52% in HSE06-D3(BJ); 11, 10, 39 and 46% in rev-vdW-DF2; 43, 42, 41 and 53% in RPBE; 4, 5, 35 and 24% in ωB97M-V.", "Energies are electronic ones, extrapolated to no smearing, with no zero-point, thermal or entropy terms and no spin–orbit coupling. They hold for this slab and coverage, and the slab's size wasn't varied for this case.", "These are differences between minima. No barrier was calculated, nor any decomposition of the ligands, and each gas is the one written molecule, though some would condense or form larger ones."], "values": [{"quantity": "energy to take up the last ligand from its acid", "definition": "[the surface with 2 acac on its Y atom and 2 F fewer] + Hacac → [the surface with 3 acac on its Y atom and 3 F fewer] + HF", "eV": {"r²SCAN+rVV10": 0.43, "HSE06-D3(BJ)": 0.48, "rev-vdW-DF2": 0.65, "RPBE": 2.0, "ωB97M-V": 0.29}, "agreement": "The 4 methods with dispersion agree on the sign, and span 0.36 eV, or 84% of r²SCAN+rVV10's value. RPBE, without dispersion, has the same sign as r²SCAN+rVV10."}, {"quantity": "energy for the atom to leave with its ligands", "definition": "[the surface with 3 acac on its Y atom and 3 F fewer] → [the surface without its Y atom and 3 F] + Y(acac)₃", "eV": {"r²SCAN+rVV10": 4.75, "HSE06-D3(BJ)": 4.18, "rev-vdW-DF2": 3.61, "RPBE": -1.08, "ωB97M-V": 5.0}, "agreement": "The 4 methods with dispersion agree on the sign, and span 1.39 eV, or 29% of r²SCAN+rVV10's value. RPBE, without dispersion, has the opposite sign to r²SCAN+rVV10."}, {"quantity": "energy for the atom to leave as its plain halide", "definition": "[the starting surface] → [the surface without its Y atom and 3 F] + YF₃", "eV": {"r²SCAN+rVV10": 6.57, "HSE06-D3(BJ)": 5.97, "rev-vdW-DF2": 5.6, "RPBE": 3.51, "ωB97M-V": 6.66}, "agreement": "The 4 methods with dispersion agree on the sign, and span 1.06 eV, or 16% of r²SCAN+rVV10's value. RPBE, without dispersion, has the same sign as r²SCAN+rVV10."}, {"quantity": "energy of the whole removal from this site", "definition": "[the starting surface] + 3 Hacac → [the surface without its Y atom and 3 F] + Y(acac)₃ + 3 HF", "eV": {"r²SCAN+rVV10": 5.18, "HSE06-D3(BJ)": 4.52, "rev-vdW-DF2": 4.48, "RPBE": 2.89, "ωB97M-V": 5.03}, "agreement": "The 4 methods with dispersion agree on the sign, and span 0.70 eV, or 14% of r²SCAN+rVV10's value. RPBE, without dispersion, has the same sign as r²SCAN+rVV10."}, {"quantity": "energy of the whole removal from the bulk crystal", "definition": "[one Y atom's share of the bulk crystal] + 3 Hacac → Y(acac)₃ + 3 HF", "eV": {"r²SCAN+rVV10": 3.43, "HSE06-D3(BJ)": 3.05, "rev-vdW-DF2": 3.0, "RPBE": 1.99, "ωB97M-V": 3.19}, "agreement": "The 4 methods with dispersion agree on the sign, and span 0.43 eV, or 13% of r²SCAN+rVV10's value. RPBE, without dispersion, has the same sign as r²SCAN+rVV10."}, {"quantity": "energy to take up the last ligand from another reagent", "definition": "[the surface with 2 acac on its Y atom and 2 F fewer] + Sn(acac)₂ → [the surface with 3 acac on its Y atom and 3 F fewer] + SnF(acac)", "eV": {"r²SCAN+rVV10": 0.2, "HSE06-D3(BJ)": 0.25, "rev-vdW-DF2": 0.39, "RPBE": 1.44, "ωB97M-V": 0.14}, "agreement": "The 4 methods with dispersion agree on the sign, and span 0.25 eV, or 125% of r²SCAN+rVV10's value. RPBE, without dispersion, has the same sign as r²SCAN+rVV10."}, {"quantity": "energy of the whole removal from this site by that reagent", "definition": "[the starting surface] + 3 Sn(acac)₂ → [the surface without its Y atom and 3 F] + Y(acac)₃ + 3 SnF(acac)", "eV": {"r²SCAN+rVV10": 4.5, "HSE06-D3(BJ)": 3.83, "rev-vdW-DF2": 3.69, "RPBE": 1.19, "ωB97M-V": 4.59}, "agreement": "The 4 methods with dispersion agree on the sign, and span 0.90 eV, or 20% of r²SCAN+rVV10's value. RPBE, without dispersion, has the same sign as r²SCAN+rVV10."}], "notes": ["In the search for the surface with 2 acac on its Y atom and 2 F fewer, the learned potential met a form 0.12 eV below its own lowest, in which a ligand was no longer bonded to the reacting atom, and which DFT didn't calculate. That form was passed over, so the state may be metastable.", "In the search for the surface with 3 acac on its Y atom and 3 F fewer, the learned potential met a form 0.59 eV below its own lowest, in which a ligand was no longer bonded to the reacting atom, and which DFT didn't calculate. That form was passed over, so the state may be metastable."], "states": {"about": "All of these are r²SCAN+rVV10's, unless a key names another method. An atom's number is its place in the cell, and a bonded neighbour is any atom within about 1.3 times the sum of the covalent radii. A slab's gap and edges are those of the whole thin slab at its k-points, surface states and underside included, so they aren't the material's own. Where a molecule has no bound empty level, its LUMO is a state of its box. The dipole is the whole cell's, and is positive where its positive end is on top. Numbers differ from state to state. Positions are those of the reacting atom, its ligands and their bonded neighbours, or of the atoms around a vacancy, with the vacuum along +z.", "each": [{"state": "the starting surface", "formula": "Y₃₆F₁₀₈", "bonded_neighbours_Å": {"Y27": "8 F at 2.22 to 2.46"}, "bonds_that_tie_it_to_the_surface_Å": {"Y27": [2.22, 2.22, 2.26, 2.27, 2.28, 2.32, 2.39, 2.46]}, "bader_charges_e": {"Y27": 2.43}, "gap_eV": {"r²SCAN+rVV10": 7.86, "HSE06-D3(BJ)": 9.2}, "band_edges_from_the_vacuum_eV": {"r²SCAN+rVV10": {"highest_filled": -9.48, "lowest_empty": -1.62}, "HSE06-D3(BJ)": {"highest_filled": -10.58, "lowest_empty": -1.39}}, "dipole_e_Å": 0.01, "positions_Å": "Y27 10.50 5.57 14.11; F57 12.57 6.51 14.15; F61 10.30 7.43 12.80; F67 8.23 6.51 14.16; F95 11.31 3.32 14.16; F101 11.38 5.33 11.98; F102 9.23 4.24 12.80; F124 10.25 7.39 15.37; F128 9.29 4.20 15.37"}, {"state": "the surface with 2 acac on its Y atom and 2 F fewer", "formula": "Y₃₆C₁₀H₁₄O₄F₁₀₆", "other_starts_relaxed_by_dft_lie_higher_by_eV": [0.03, 0.03, 0.06], "bonded_neighbours_Å": {"Y27": "O143 2.24, O149 2.43, O163 2.58, F61 2.28, F57 2.30, F102 2.31, F95 2.37, F101 2.40, F67 2.49"}, "bonds_that_tie_it_to_the_surface_Å": {"Y27": [2.28, 2.3, 2.31, 2.37, 2.4, 2.49]}, "ligands'_bonds_to_metal_atoms_Å": ["acac: O143–Y27 2.24, O149–Y27 2.43, O149–Y28 2.35", "acac: O157–Y8 2.21, O163–Y11 2.25, O163–Y27 2.58"], "rise_from_its_starting_place_Å": 0.15, "bader_charges_e": {"Y27": 2.41, "O143": -1.24, "O149": -1.3, "O157": -1.26, "O163": -1.3, "sum over the ligands": -1.47}, "gap_eV": {"r²SCAN+rVV10": 3.58, "HSE06-D3(BJ)": 4.45}, "dipole_e_Å": 1.04}, {"state": "the surface with 3 acac on its Y atom and 3 F fewer", "formula": "Y₃₆C₁₅H₂₁O₆F₁₀₅", "other_starts_relaxed_by_dft_lie_higher_by_eV": [0.0, 0.37, 0.37], "bonded_neighbours_Å": {"Y27": "F61 2.29, F57 2.30, F101 2.30, F125 2.34, F100 2.43, F67 2.45, O170 2.31, O142 2.50, O156 2.52"}, "bonds_that_tie_it_to_the_surface_Å": {"Y27": [2.29, 2.3, 2.3, 2.34, 2.43, 2.45]}, "ligands'_bonds_to_metal_atoms_Å": ["acac: O142–Y11 2.34, O142–Y27 2.50, O148–Y11 2.30", "acac: O156–Y27 2.52, O156–Y28 2.36, O162–Y28 2.26", "acac: O170–Y27 2.31, O176–Y25 2.40, O176–Y35 2.38"], "rise_from_its_starting_place_Å": 0.2, "bader_charges_e": {"Y27": 2.43, "O142": -1.3, "O148": -1.24, "O156": -1.29, "O162": -1.25, "O170": -1.27, "O176": -1.31, "sum over the ligands": -2.27}, "gap_eV": {"r²SCAN+rVV10": 3.28, "HSE06-D3(BJ)": 4.13}, "band_edges_from_the_vacuum_eV": {"r²SCAN+rVV10": {"highest_filled": -5.48, "lowest_empty": -2.2}, "HSE06-D3(BJ)": {"highest_filled": -5.94, "lowest_empty": -1.81}}, "dipole_e_Å": 1.3, "positions_Å": "Y11 8.95 8.82 14.20; Y25 13.26 2.31 14.10; Y27 10.54 5.57 14.31; Y28 9.00 2.28 14.23; Y35 14.89 5.56 14.04; F57 12.63 6.49 14.14; F61 10.32 7.42 12.98; F67 8.29 6.54 14.28; F100 11.36 5.32 12.04; F101 9.22 4.24 12.98; F125 11.22 3.34 14.30; O142 10.46 7.71 15.59; C143 10.79 8.15 16.77; C144 12.23 8.08 17.15; C145 9.89 8.72 17.66; C146 8.51 8.92 17.39; C147 7.61 9.40 18.50; O148 7.98 8.72 16.28; H149 12.71 9.02 16.87; H150 12.74 7.25 16.64; H151 12.38 7.98 18.23; H152 10.27 9.02 18.63; H153 7.23 10.39 18.22; H154 8.11 9.46 19.46; H155 6.75 8.74 18.55; O156 8.89 4.19 15.62; C157 8.24 4.39 16.72; C158 8.09 5.81 17.17; C159 7.66 3.41 17.51; C160 7.71 2.03 17.25; C161 7.11 1.06 18.22; O162 8.25 1.54 16.22; H163 7.27 6.31 16.66; H164 8.98 6.37 16.94; H165 7.88 5.86 18.24; H166 7.15 3.73 18.40; H167 7.81 0.23 18.38; H168 6.21 0.64 17.76; H169 6.85 1.52 19.17; O170 11.30 5.19 16.45; C171 11.74 4.86 17.57; C172 10.86 5.07 18.78; C173 13.03 4.32 17.81; C174 13.98 4.03 16.84; C175 15.34 3.56 17.24; O176 13.73 4.15 15.57; H177 11.40 4.92 19.71; H178 10.03 4.36 18.73; H179 10.43 6.07 18.75; H180 13.32 4.15 18.84; H181 15.47 3.55 18.32; H182 16.12 4.18 16.79; H183 15.48 2.55 16.85"}, {"state": "Hacac", "formula": "C₅H₈O₂", "bonded_neighbours_Å": {"H1": "O8 1.03"}, "bader_charges_e": {"H1": 0.65, "O8": -1.2}}, {"state": "HF", "formula": "HF", "bonded_neighbours_Å": {"H1": "F2 0.92"}, "bader_charges_e": {"H1": 0.72, "F2": -0.72}}, {"state": "the surface without its Y atom and 3 F", "formula": "Y₃₅F₁₀₅", "other_starts_relaxed_by_dft_lie_higher_by_eV": [0.08, 0.15], "bonded_neighbours_Å": {"F100": "Y27 2.15, Y29 2.22", "F60": "Y11 2.14, Y12 2.28", "F99": "Y12 2.16, Y26 2.18", "F124": "Y11 2.20, Y30 2.24", "F93": "Y25 2.17, Y27 2.21", "Y27": "F100 2.15, F96 2.20, F93 2.21, F103 2.22, F107 2.28, F125 2.28, F102 2.41", "Y11": "F60 2.14, F124 2.20, F70 2.23, F121 2.24, F64 2.25, F66 2.28, F57 2.48", "F56": "Y8 2.17, Y34 2.24"}, "gap_eV": {"r²SCAN+rVV10": 7.24, "HSE06-D3(BJ)": 8.47}, "dipole_e_Å": 0.33, "positions_Å": "Y11 9.01 8.77 13.99; Y27 9.16 2.35 14.03; F56 13.67 7.05 15.16; F60 10.40 7.58 12.88; F93 11.24 2.96 14.44; F99 11.41 5.34 11.85; F100 9.31 4.11 12.81; F124 8.19 6.81 14.54"}, {"state": "Y(acac)₃", "formula": "YC₁₅H₂₁O₆", "bonded_neighbours_Å": {"Y1": "O22 2.24, O36 2.24, O8 2.24, O16 2.24, O2 2.24, O30 2.25"}, "bader_charges_e": {"Y1": 2.34, "O2": -1.27, "O8": -1.27, "O16": -1.27, "O22": -1.27, "O30": -1.27, "O36": -1.28}, "homo_lumo_gap_eV": {"r²SCAN+rVV10": 3.63, "HSE06-D3(BJ)": 4.44}, "positions_Å": "Y1 10.41 11.77 11.81; O2 10.00 11.86 9.60; C3 10.69 12.11 8.57; C4 9.96 12.06 7.26; C5 12.06 12.41 8.58; C6 12.84 12.49 9.75; C7 14.30 12.82 9.64; O8 12.39 12.30 10.92; H9 9.52 11.07 7.14; H10 9.13 12.77 7.29; H11 10.60 12.28 6.41; H12 12.55 12.60 7.63; H13 14.50 13.72 10.22; H14 14.88 12.02 10.09; H15 14.63 12.97 8.61; O16 8.46 10.72 12.21; C17 8.12 9.52 12.46; C18 6.65 9.29 12.65; C19 9.01 8.44 12.56; C20 10.39 8.55 12.38; C21 11.25 7.33 12.52; O22 11.00 9.63 12.11; H23 6.12 9.61 11.75; H24 6.29 9.92 13.47; H25 6.41 8.25 12.86; H26 8.60 7.47 12.78; H27 12.01 7.51 13.28; H28 11.79 7.16 11.58; H29 10.68 6.43 12.77; O30 11.07 12.32 13.88; C31 10.91 13.32 14.66; C32 11.58 13.23 16.00; C33 10.15 14.45 14.33; C34 9.49 14.63 13.11; C35 8.70 15.89 12.87; O36 9.50 13.79 12.16; H37 11.20 12.35 16.53; H38 12.65 13.07 15.85; H39 11.42 14.12 16.61; H40 10.07 15.24 15.07; H41 8.72 16.57 13.73; H42 9.10 16.40 12.00; H43 7.67 15.62 12.64"}, {"state": "YF₃", "formula": "YF₃", "bonded_neighbours_Å": {"Y1": "F2 1.99, F4 1.99, F3 1.99"}, "bader_charges_e": {"Y1": 2.32, "F4": -0.77}}, {"state": "Sn(acac)₂", "formula": "SnC₁₀H₁₄O₄", "bonded_neighbours_Å": {"Sn1": "O8 2.15, O22 2.15, O2 2.26, O16 2.26"}, "bader_charges_e": {"Sn1": 1.45, "O22": -1.25}}, {"state": "SnF(acac)", "formula": "SnC₅H₇O₂F", "bonded_neighbours_Å": {"Sn1": "F2 1.96, O9 2.13, O3 2.13"}, "bader_charges_e": {"Sn1": 1.44, "F2": -0.76, "O9": -1.25}}]}, "run_times": ["r²SCAN+rVV10 relaxation in our DFT code, with the learned potential PET-MAD choosing the steps, 15 runs (140 to 183 atoms): 48 to 416 s each on 16 vCPUs (AMD EPYC, Intel Xeon).", "r²SCAN+rVV10 single point in our DFT code, with a search for lower electronic states, 15 runs (140 to 183 atoms): 97 to 712 s each on 16 vCPUs (AMD EPYC, AMD EPYC 9755, Intel Xeon).", "search for low forms with the learned potential PET-MAD and D3(BJ), 9 runs (140 to 183 atoms): 2,102 to 5,450 s each on 16 vCPUs (AMD EPYC, Intel Xeon).", "search for low forms with the learned potential PET-MAD and D3(BJ) (144 atoms): 2,673 s on 32 vCPUs (AMD EPYC).", "rev-vdW-DF2 single point in our DFT code, with a search for lower electronic states, 5 runs (140 to 183 atoms): 47 to 205 s each on 16 vCPUs (AMD EPYC, Intel Xeon).", "RPBE single point in our DFT code, with a search for lower electronic states, 5 runs (140 to 183 atoms): 35 to 115 s each on 16 vCPUs (AMD EPYC, Intel Xeon).", "HSE06-D3(BJ) single point in our DFT code, with a search for lower electronic states, 2 runs (140 to 144 atoms): 19 to 22 s each on one H200.", "ωB97M-V single point in our DFT code, with a search for lower electronic states, 2 runs (140 to 144 atoms): 54 s each on one H200.", "HSE06-D3(BJ) single point in our DFT code, with a search for lower electronic states, 2 runs (170 to 183 atoms): 1,324 to 1,649 s each on 16 vCPUs (Intel Xeon).", "a run of our DFT code that needed more memory, 2 runs (170 to 183 atoms): 845 to 2,970 s each on 16 vCPUs (AMD EPYC, Intel Xeon).", "ωB97M-V single point in our DFT code, with a search for lower electronic states, 2 runs (170 to 183 atoms): 1,559 to 3,217 s each on 32 vCPUs (AMD EPYC 9755, Intel Xeon).", "search for a molecule's low forms with the learned potential OrbMol-v2, 6 runs (2 to 43 atoms): 13 to 932 s each on 8 vCPUs (AMD EPYC, Intel Xeon).", "r²SCAN+rVV10 relaxation of a molecule in our DFT code, with the learned potential OrbMol-v2 choosing the steps, 6 runs (2 to 43 atoms): 12 to 823 s each on 16 vCPUs (AMD EPYC, Intel Xeon).", "r²SCAN+rVV10 single point of a molecule in our DFT code, with a search for lower electronic states, 4 runs (2 to 16 atoms): 32 to 53 s each on 8 vCPUs (AMD EPYC).", "rev-vdW-DF2 single point of a molecule in our DFT code, with a search for lower electronic states, 4 runs (2 to 16 atoms): 18 to 34 s each on 8 vCPUs (AMD EPYC).", "RPBE single point of a molecule in our DFT code, with a search for lower electronic states, 4 runs (2 to 16 atoms): 9 to 20 s each on 8 vCPUs (AMD EPYC).", "HSE06-D3(BJ) single point of a molecule in our DFT code, with a search for lower electronic states, 4 runs (15 to 43 atoms): 13 to 19 s each on one H200.", "ωB97M-V single point of a molecule in our DFT code, with a search for lower electronic states, 4 runs (15 to 43 atoms): 21 to 37 s each on one H200.", "HSE06-D3(BJ) single point of a molecule in our DFT code, with a search for lower electronic states, 2 runs (2 to 4 atoms): 19 to 25 s each on 8 vCPUs (AMD EPYC).", "ωB97M-V single point of a molecule in our DFT code, with a search for lower electronic states, 2 runs (2 to 4 atoms): 66 to 103 s each on 8 vCPUs (AMD EPYC).", "HSE06-D3(BJ) single point in our DFT code, with a search for lower electronic states (140 atoms): 21 s on one H100.", "ωB97M-V single point in our DFT code, with a search for lower electronic states (140 atoms): 56 s on one H100.", "r²SCAN+rVV10 single point of a molecule in our DFT code, with a search for lower electronic states, 2 runs (29 to 43 atoms): 47 to 105 s each on 16 vCPUs (AMD EPYC).", "rev-vdW-DF2 single point of a molecule in our DFT code, with a search for lower electronic states, 2 runs (29 to 43 atoms): 32 to 101 s each on 16 vCPUs (AMD EPYC, Intel Xeon).", "RPBE single point of a molecule in our DFT code, with a search for lower electronic states, 2 runs (29 to 43 atoms): 17 to 68 s each on 16 vCPUs (AMD EPYC).", "r²SCAN+rVV10 single point of the bulk crystal in our DFT code, with a search for lower electronic states (16 atoms): 11 s on 16 vCPUs (AMD EPYC).", "rev-vdW-DF2 single point of the bulk crystal in our DFT code, with a search for lower electronic states (16 atoms): 7 s on 16 vCPUs (AMD EPYC).", "RPBE single point of the bulk crystal in our DFT code, with a search for lower electronic states (16 atoms): 6 s on 16 vCPUs (AMD EPYC).", "HSE06-D3(BJ) single point of the bulk crystal in our DFT code, with a search for lower electronic states (16 atoms): 19 s on one H100.", "ωB97M-V single point of the bulk crystal in our DFT code, with a search for lower electronic states (16 atoms): 21 s on one H100."]}